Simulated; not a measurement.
{"formula": "LaRhPtP2", "space_group": "P4/nmm", "property": "orbital make-up of the electronic states", "method": {"name": "r²SCAN, with Löwdin's projections of the states", "program": "our DFT code", "known_error": "In our tests on 61 crystals, our DFT code and VASP agreed within 0.05 eV on a centre and 1 point on a share nine times in ten, but another choice of orbitals often changes a share by 10 to 60% of itself, and typically moves a centre by 0.1 eV, or by 0.3 for an early metal's d and 0.7 for a metal's p."}, "notes": ["Our DFT code projects the states on free atoms' orbitals, made orthogonal by Löwdin's method, and our own script averages over energy, so counts and shares are approximate.", "A shell's centre is the mean energy of the middle 80% of its filled states, over all its element's atoms, and its marks are the means around their 10% and 90% points. Its count includes its share of the bonds, so a formally empty shell has one too.", "Energies are from the Fermi level, and states are counted down to −12 eV, or −17 for La 5d and P 3p. A shell may have gaps between its marks, so its centre is a mean and needn't be a level. Weight in a distant band can pull a mark far out, and the centre too.", "Densities of states are of both spins, and are converged to about 5%, except beside narrow peaks and in dips. Those at the Fermi level are averaged over about 0.1 eV, so beside a steep edge they take in its tail.", "The rest of the states lies in shells that aren't named, such as most elements' outer s, or in no orbital, as between the atoms. Most metals' empty p shells aren't projected on, so their neighbours' counts and shares take in part of that weight.", "The d shell of La is wide enough to take in part of the neighbours' states, so its weight in the filled states and at the Fermi level can be too high.", "The f shell of La is empty in the free atom, so its count is mixed in from other states, and its weight in the filled states and at the Fermi level depends much on the projection.", "These states are calculated without spin–orbit coupling, which would split Pt 5d.", "The remaining notes are on the crystal's structure and ground state.", "The magnetic orders were compared without spin–orbit coupling, which is strong on Rh, and can change which is lowest.", "r²SCAN can give a metal moments that are too large, or that the real one lacks, and can choose the wrong order."], "caution": "The crystal's structure or ground state is in some doubt; see the notes after the results.", "values": {"filled_shells": {"La 5d": {"electrons_per_atom": 2.2, "centre_eV": -3.22, "lower_mark_eV": null, "upper_mark_eV": -0.4}, "La 4f": {"electrons_per_atom": 0.2, "centre_eV": -2.21, "lower_mark_eV": -5.9, "upper_mark_eV": -0.2}, "Rh 4d": {"electrons_per_atom": 8.3, "centre_eV": -3.01, "lower_mark_eV": -5.4, "upper_mark_eV": -1.1}, "Pt 5d": {"electrons_per_atom": 8.7, "centre_eV": -4.72, "lower_mark_eV": -6.9, "upper_mark_eV": -2.2}, "P 3p": {"electrons_per_atom": 3.5, "centre_eV": -4.65, "lower_mark_eV": -7.3, "upper_mark_eV": -1.1}}, "states_at_the_fermi_level_per_eV_per_atom": 0.38, "mean_states_per_eV_per_atom_in_ranges_from_the_fermi_level": {"−1.5 to 0 eV": 0.46, "−0.3 to 0 eV": 0.56, "0 to 0.3 eV": 0.27, "0 to 1.5 eV": 0.39}, "shares_at_the_fermi_level_percent": {"P 3p": 28, "Rh 4d": 28, "La 5d": 16, "Pt 5d": 12, "La 4f": 4, "the rest": 13}, "states_at_the_fermi_level_per_eV_per_atom_of_its_element": {"La 5d": 0.3, "La 4f": 0.073, "Rh 4d": 0.54, "Pt 5d": 0.23, "P 3p": 0.27}}, "structure": {"origin_choice": 2, "cell": {"a": 4.262, "c": 9.66}, "sites": [["La", "2c", 0.25, 0.25, 0.2512], ["Rh", "2a", 0.75, 0.25, 0], ["Pt", "2c", 0.25, 0.25, 0.6155], ["P", "2b", 0.75, 0.25, 0.5], ["P", "2c", 0.25, 0.25, 0.8707]], "relaxed_in": "r²SCAN", "starting_structure": "a calculated one from the Open Quantum Materials Database"}, "ground_state": {"method": "r²SCAN", "program": "our DFT code", "energy_above_hull_meV_per_atom": 71, "magnetic_order": "antiferromagnetic", "kind_of_order_is_decided_in_this_method": false}, "notes_on_the_results": {"notes": ["Part of La 5d lies far down, among the s bands, which pull its lower mark down to −9.5 eV, so that isn't given as a value.", "Within 1.5 eV of the Fermi level the density of states, per eV and atom and averaged over about 0.1 eV, is highest (0.65) at −0.30 eV. Within 1.5 eV of the Fermi level it is lowest (0.26) at +0.20 eV.", "The remaining notes are on the crystal's structure and ground state.", "The magnetic order is undecided, since the lowest states are too close to rank with confidence."]}, "run_times": {"this_property": ["Our DFT code, r²SCAN single point with density of states (20 atoms, 192 k-points, 1,024-point k-mesh for the density of states, spin-polarised): 44 s on 16 vCPUs (AMD EPYC)."]}}